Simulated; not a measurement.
{"formula": "BaCu2As4", "space_group": "Fddd", "property": "Bader charges", "method": {"name": "r²SCAN, with Bader's analysis of the density", "program": "our DFT code", "known_error": "In our tests on over 100 crystals, our DFT code's and VASP's mean charges of an element differed by 0.01 e in the median, and by about 0.3 e at most, in perchlorates, where our DFT code's match a calculation with all the electrons."}, "notes": ["A Bader charge is not an oxidation state: in a salt it's usually smaller, and in an alloy it also counts how the atoms share the space.", "Our own script averages the atoms' charges, and gives any maximum of the density on a bond between two like atoms of a non-metal or metalloid to those atoms.", "Electrons between the atoms, as in an electride, count as an atom's unless the density has a maximum there."], "values": {"mean_charges_e": {"Ba": 1.42, "Cu": 0.15, "As": -0.43}, "mean_basin_volumes_Å3": {"Ba": 27.7, "Cu": 15.5, "As": 24.3}}, "structure": {"origin_choice": 2, "cell": {"a": 5.827, "b": 10.569, "c": 20.245}, "sites": [["Ba", "8a", 0.125, 0.125, 0.125], ["Cu", "16g", 0.125, 0.125, 0.4994], ["As", "32h", 0.0606, 0.31, 0.568]], "relaxed_in": "r²SCAN", "starting_structure": "a calculated one, made by putting other elements into a structure from the Materials Project or the Crystallography Open Database and relaxing it with the learned potential PET-OMat"}, "ground_state": {"method": "r²SCAN", "program": "our DFT code", "energy_above_hull_meV_per_atom": 0, "magnetic_order": "none"}, "run_times": {"this_property": ["Our DFT code, r²SCAN single point with Bader charges (14 atoms, 320 k-points): 38 s on 16 vCPUs (Intel Xeon)."]}}